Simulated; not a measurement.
{"formula": "MnSe2O5", "space_group": "Pbcn", "property": "band gap and magnetic moments under pressure", "method": {"name": "r²SCAN+U (U = 1.7 eV on Mn), from cells of slightly less and more volume with the shape and atoms relaxed, at 0 K", "program": "dft", "known_error": "In our tests of r²SCAN on nine mostly stiff crystals without moments, the gap's dE/d ln V was on average 1.0 eV from the measured one and its dE/dP 7 meV per GPa, though a soft crystal's error per GPa can be many times that, and those tests say nothing of a magnet's slopes."}, "notes": ["The remaining notes are on the crystal's structure and ground state.", "In our tests on oxides of divalent Mn or Ni, the gap in r²SCAN with a U was mostly too narrow, by up to 1.8 eV.", "r²SCAN+U can choose the wrong magnetic order, or give one to a crystal that really has none."], "values": {"gap_slope_with_pressure_meV_per_GPa": -99.2, "gap_slope_with_log_volume_eV": 5.77, "least_direct_gap_slope_with_log_volume_eV": 5.66, "log_moment_slope_with_log_volume": 0.03, "hydrostatic_bulk_modulus_GPa": 58.1}, "structure": {"cell": {"a": 6.855, "b": 10.656, "c": 6.306}, "sites": [["Mn", "4c", 0, 0.0584, 0.25], ["Se", "8d", 0.1295, 0.3445, 0.0375], ["O", "4c", 0, 0.4288, 0.25], ["O", "8d", 0.1641, 0.0681, 0.546], ["O", "8d", 0.1952, 0.2128, 0.1604]], "relaxed_in": "r²SCAN+U (U = 1.7 eV on Mn)", "starting_structure": "a measured one from the Crystallography Open Database"}, "ground_state": {"method": "r²SCAN+U", "program": "dft", "energy_above_hull_meV_per_atom": 0, "band_gap_eV": 2.62, "magnetic_order": "antiferromagnetic"}, "notes_on_the_results": {"notes": ["With 2% less and more volume (steps of 0.02 in ln V), and the shape and atoms relaxed, in the same magnetic order, the pressure changes by +1.22 and −1.11 GPa, which is a bulk modulus of 58.1 GPa. Each 1% of volume changes a by 0.26%, b by 0.27% and c by 0.48%.", "The r²SCAN+U gap changes by −117 meV when squeezed and by +114 meV when stretched, so dE/d ln V is 5.77 eV and dE/dP is −99.2 meV per GPa.", "The least direct gap changes by −113 meV when squeezed and by +113 meV when stretched, so its dE/d ln V is 5.66 eV and its dE/dP is −97.3 meV per GPa.", "The integral of the spin density's size, which is 0.62 μB per atom, changes by −0.06% when squeezed and by +0.06% when stretched, so d ln m/d ln V is 0.03."]}, "run_times": {"this_property": ["r²SCAN+U relaxation in a fixed cell, 6 runs (32 atoms, 90 k-points, spin-polarised): from 52 s (2 steps) to 2.3 min (4 steps) on 16 vCPUs, summing to 10 min.", "r²SCAN+U single point with band energies, 3 runs (32 atoms, 90 k-points, spin-polarised): from 41 s to 52 s (both of those: bands at 37 k-points) on 16 vCPUs (AMD EPYC), summing to 2.2 min.", "Together these used 3.3 vCPU-hours."]}}